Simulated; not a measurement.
{"material": "Two layers of GaSe, parallel, in a vertical field", "series": ["Two layers of GaSe, parallel: the vertical field changes"], "method": "Plane-wave PAW DFT in VASP, for free-standing layers, in r²SCAN+rVV10, rev-vdW-DF2 and LDA at 480 eV and 12×12 k-points. Each method's structures were relaxed with no field or carriers, and their atoms are held, so only the electrons respond. A uniform field is applied across the layers, with a dipole correction. The stated field is the one in the vacuum, which is D/ε₀, and is positive upward. HSE06 gives single points on the r²SCAN+rVV10 structures, at 350 eV and 9×9 k-points. Levels are generalised Kohn–Sham ones, on the mesh and the lines of symmetry, or for HSE06 on its mesh and at the main method's edges and valleys. There is no spin or spin–orbit coupling. Each layer's type of structure is assumed, and it may never have been made in that form. The FFT grids are set by hand, so that compared runs share them, and VASP warns wherever one is under its accurate size.", "definitions": "A stacking's letters are its planes' sites from the bottom, with capitals for the anions and a space between layers. Two layers are parallel if the sites run the same way from the first plane of each to its second. In the eclipsed stacking the facing anions lie over each other, and the hollow ones are a third and two thirds of the cell's long diagonal from it. The bridge lies midway between the hollows. The second hollow is the first's mirror image, and so has these gaps and energies, and the opposite steps, at the opposite fields. The potential's step is the electrostatic potential in the vacuum above less that below, and so is positive where the dipole points up. Here the applied field's own drop is taken out, so the step has the layers' own dipole and the induced one. The screened thickness is the step's slope against the field, which for a uniform slab is its thickness times 1 − 1/ε. A gap is null where it wasn't calculated, or where the vacuum's own levels come near the conduction edge. Each list runs over the stated points.", "known_errors": ["The response to a field wasn't checked against measurements. With no field, r²SCAN+rVV10's steps are 10% off measured ones in bilayers and 20% in thicker stacks, for BN and dichalcogenides. It puts MoS₂'s above those of WS₂, MoSe₂ and WSe₂, where the one study of all four puts it lowest.", "With the atoms held, the lattice's own response is missing.", "Band edges and gaps weren't checked against measurements. These methods' gaps, HSE06's included, are usually under a free layer's quasiparticle gap."], "fields_V_per_nm": [-2, -1, -0.4, 0, 0.4, 1, 2], "first hollow (AbbA BccB)": {"potential's_step_mV": {"r²SCAN+rVV10": [-2678.9, -1348.0, -549.9, -17.7, 514.5, 1312.7, 2643.5], "LDA": [-2731.8, -1381.2, -571.0, -30.9, 509.3, 1319.4, 2670.2], "HSE06": [-2654.9, null, null, -15.7, null, null, 2623.5]}, "screened_thickness_A": {"r²SCAN+rVV10": 13.31, "LDA": 13.5, "HSE06": 13.2}, "gap_eV": {"r²SCAN+rVV10": [1.982, 2.031, 2.046, 2.048, 2.044, 2.027, 1.973], "LDA": [1.546, 1.569, 1.575, 1.576, 1.573, 1.564, 1.536], "HSE06": [2.391, null, null, 2.464, null, null, 2.383]}}, "energies_meV_per_cell": {"the bridge over the first hollow (AbbA BccB)": {"r²SCAN+rVV10": [13.96, 13.86, 13.8, 13.75, 13.71, 13.63, 13.48], "LDA": [14.98, 14.82, 14.71, 14.63, 14.54, 14.41, 14.17]}}, "r²SCAN+rVV10_structure_of_the_first_hollow": {"cell_A": [[3.2484, -1.8754, 0.0], [3.2484, 1.8754, 0.0], [0.0, 0.0, 27.0]], "fractional_positions": {"Se": "0.0000 0.0000 0.2626; 0.0000 0.0000 0.4388; 0.3333 0.3333 0.5612; 0.3333 0.3333 0.7374", "Ga": "0.3333 0.3333 0.3057; 0.3333 0.3333 0.3958; 0.6667 0.6667 0.6042; 0.6667 0.6667 0.6943"}}, "run_times": ["r²SCAN+rVV10 relaxation in VASP, 2 runs (4 atoms): 342 to 407 s each on 8 vCPUs (AMD EPYC).", "r²SCAN+rVV10 relaxation in VASP (8 atoms): 711 s on 16 vCPUs (AMD EPYC).", "r²SCAN+rVV10 relaxation in VASP (8 atoms): 551 s on 32 vCPUs (Intel Xeon).", "r²SCAN+rVV10 single point and bands in a field in VASP, 12 runs (8 atoms): 175 to 462 s each on 32 vCPUs (AMD EPYC, Intel Xeon).", "r²SCAN+rVV10 single point and bands in VASP, 2 runs (8 atoms): 184 to 614 s each on 32 vCPUs (Intel Xeon).", "rev-vdW-DF2 relaxation in VASP, 2 runs (4 to 8 atoms): 240 to 498 s each on 8 vCPUs (Intel Xeon).", "rev-vdW-DF2 relaxation in VASP (8 atoms): 369 s on 16 vCPUs (AMD EPYC).", "rev-vdW-DF2 single point and bands in a field in VASP, 6 runs (8 atoms): 122 to 254 s each on 16 vCPUs (AMD EPYC).", "rev-vdW-DF2 single point and bands in VASP (8 atoms): 202 s on 16 vCPUs (AMD EPYC).", "rev-vdW-DF2 single point and bands in a field in VASP, 6 runs (8 atoms): 103 to 243 s each on 32 vCPUs (AMD EPYC, Intel Xeon).", "rev-vdW-DF2 single point and bands in VASP (8 atoms): 105 s on 32 vCPUs (Intel Xeon).", "LDA relaxation in VASP, 2 runs (4 to 8 atoms): 106 to 190 s each on 8 vCPUs (AMD EPYC, Intel Xeon).", "LDA relaxation in VASP (8 atoms): 178 s on 16 vCPUs (Intel Xeon).", "LDA single point and bands in a field in VASP, 6 runs (8 atoms): 105 to 208 s each on 16 vCPUs (AMD EPYC).", "LDA single point and bands in VASP (8 atoms): 125 s on 16 vCPUs (AMD EPYC).", "LDA single point and bands in a field in VASP, 6 runs (8 atoms): 86 to 162 s each on 32 vCPUs (AMD EPYC, Intel Xeon).", "LDA single point and bands in VASP (8 atoms): 155 s on 32 vCPUs (AMD EPYC).", "HSE06-D3(BJ) single point in VASP, 3 runs (8 atoms): 1,058 to 1,203 s each on 32 vCPUs (AMD EPYC, Intel Xeon)."]}